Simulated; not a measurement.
{"series": "Loss of tfac from M(tfac)3 as a radical, in the gas", "what_changes": "the central atom, M", "about": "These values are gathered from the members' own records, and the series may have further members that aren't given here. A pair of members is compared in the methods that have both. The methods disagree on it if two put it in opposite orders, each by more than any stated margin, and it's otherwise too close to tell if one is within that margin. Signs are counted likewise. A percentage is null where the mean size is within the margin. Agreement between methods doesn't show that they're right.", "quantities": [{"quantity": "the reaction's enthalpy at 298 K, in kJ/mol", "methods_and_checks": [{"for": ["Sc(tfac)3", "Y(tfac)3", "Cr(tfac)3", "Fe(tfac)3", "Ru(tfac)3", "Co(tfac)3", "Rh(tfac)3", "Ir(tfac)3"], "about": "Single points, in Gaussian bases, on PBE0-D3(BJ) structures, with shared vibrational and spin–orbit terms. CCSD(T) is in a triple-zeta basis, with MP2's correction to quadruple zeta. A member may never have been made. The check that follows covers only the members that are marked as within it. On 30 measured transition metals' bond enthalpies (nearly all to F, Cl or methyl, and none of them to Zr or Hf), ωB97M-V is off by a mean of 18 kJ/mol (4.8%), and passes the marks that were set beforehand."}, {"for": ["Al(tfac)3", "Ga(tfac)3", "In(tfac)3"], "about": "Single points, in Gaussian bases, on PBE0-D3(BJ) structures, with shared vibrational and spin–orbit terms. CCSD(T) is in a triple-zeta basis, with MP2's correction to quadruple zeta. A member may never have been made. The check that follows covers only the members that are marked as within it. On 36 measured main-group bond enthalpies (nearly all to H, halogens or alkyls, and none of them to Ga or In), ωB97M-V is off by a mean of 10 kJ/mol (3.1%), and passes the marks that were set beforehand."}], "members": [{"member": "Sc(tfac)3", "note": "Without the double hybrid the functionals' values of the reaction energy still span 71 kJ/mol, and no CCSD(T) decides between them.", "ωB97M-V": 486.4, "PBE0-D3(BJ)": 428.0, "r²SCAN-D4": 415.3, "ωB97M(2)": 489.6}, {"member": "Y(tfac)3", "note": "Without the double hybrid the functionals' values of the reaction energy still span 59 kJ/mol, and no CCSD(T) decides between them. The DFT code warned of Y(tfac)2 in r²SCAN-D4 (changed spin), so that method's value is less sure.", "ωB97M-V": 514.3, "PBE0-D3(BJ)": 467.4, "r²SCAN-D4": 454.9, "ωB97M(2)": 518.1}, {"member": "Cr(tfac)3", "ωB97M-V": 322.1, "PBE0-D3(BJ)": 313.7, "r²SCAN-D4": 355.4, "ωB97M(2)": 340.2}, {"member": "Fe(tfac)3", "note": "The methods disagree on the spin of Fe(tfac)3: the doublet is lower in ωB97M(2). Every value is for the sextet. ", "ωB97M-V": 210.8, "PBE0-D3(BJ)": 207.9, "r²SCAN-D4": 241.3, "ωB97M(2)": 215.8}, {"member": "Ru(tfac)3", "ωB97M-V": 323.7, "PBE0-D3(BJ)": 315.8, "r²SCAN-D4": 342.1, "ωB97M(2)": 352.8}, {"member": "Co(tfac)3", "note": "Without the double hybrid the functionals' values of the reaction energy still span 97 kJ/mol, and no CCSD(T) decides between them.", "ωB97M-V": 186.6, "PBE0-D3(BJ)": 162.1, "r²SCAN-D4": 259.1, "ωB97M(2)": 265.4}, {"member": "Rh(tfac)3", "ωB97M-V": 285.2, "PBE0-D3(BJ)": 285.0, "r²SCAN-D4": 321.1, "ωB97M(2)": 318.0}, {"member": "Ir(tfac)3", "ωB97M-V": 323.7, "PBE0-D3(BJ)": 316.3, "r²SCAN-D4": 327.0, "ωB97M(2)": 342.5}, {"member": "Al(tfac)3", "note": "The DFT code warned of Al(tfac)2 in ωB97M-V (changed spin), so that method's value is less sure. The DFT code warned of Al(tfac)2 in ωB97M(2) (changed spin), so that method's value is less sure. The DFT code warned of Al(tfac)2 in r²SCAN-D4 (changed spin), so that method's value is less sure.", "ωB97M-V": 465.1, "PBE0-D3(BJ)": 403.1, "r²SCAN-D4": 394.3, "ωB97M(2)": 464.3}, {"member": "Ga(tfac)3", "ωB97M-V": 405.1, "PBE0-D3(BJ)": 374.2, "r²SCAN-D4": 375.1, "ωB97M(2)": 410.7}, {"member": "In(tfac)3", "ωB97M-V": 378.9, "PBE0-D3(BJ)": 364.3, "r²SCAN-D4": 369.2, "ωB97M(2)": 383.5}], "agreement": {"margin": 4.0, "all methods": {"on_each_member's_sign": {"agree": 11, "disagree": 0}, "on_each_pair's_order": {"agree": 51, "disagree": 2, "too_close_to_tell": 2}}, "PBE0-D3(BJ) against ωB97M-V": {"on_each_member's_sign": {"agree": 11, "disagree": 0}, "on_each_pair's_order": {"agree": 52, "disagree": 0, "too_close_to_tell": 3}, "mean_difference": -24.0, "mean_absolute_difference_as_percent_of_the_mean_size": 6.8, "mean_absolute_difference_in_changes_between_members_as_percent_of_their_mean_size": 20.3}, "r²SCAN-D4 against ωB97M-V": {"on_each_member's_sign": {"agree": 11, "disagree": 0}, "on_each_pair's_order": {"agree": 51, "disagree": 1, "too_close_to_tell": 3}, "mean_difference": -4.28, "mean_absolute_difference_as_percent_of_the_mean_size": 11.1, "mean_absolute_difference_in_changes_between_members_as_percent_of_their_mean_size": 44.9}, "ωB97M(2) against ωB97M-V": {"on_each_member's_sign": {"agree": 11, "disagree": 0}, "on_each_pair's_order": {"agree": 51, "disagree": 1, "too_close_to_tell": 3}, "mean_difference": 18.1, "mean_absolute_difference_as_percent_of_the_mean_size": 5.1, "mean_absolute_difference_in_changes_between_members_as_percent_of_their_mean_size": 18.1}}}]}